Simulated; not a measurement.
{"property": "core-level binding energies and their shifts (XPS)", "surface": "β-Si₃N₄(0001) with 6.0 NH₂ and 6.0 NH per nm²", "species": "BF3 (boron trifluoride), adsorbed whole. Its B is bonded to 1 N of the surface. It accepts 1 hydrogen bond.", "structure_from": "r²SCAN+rVV10 in our DFT code relaxed it, after a search with a learned potential. It's the lowest structure found in which the adsorbate stays whole, and its reactions, which may lead lower, weren't searched for. In that functional it lies at -1.49 eV from the clean slab and the free adsorbate.", "series": ["Core levels after adsorption of compounds of B on β-Si₃N₄(0001) with 6.0 NH₂ and 6.0 NH per nm², changing the ligands", "Core levels after adsorption of the compounds MF3 on β-Si₃N₄(0001) with 6.0 NH₂ and 6.0 NH per nm², changing the central atom M", "Core levels after adsorption of BF3 on NHx-ended nitrides, changing the nitride", "Core levels after adsorption of BF3 on the metals, nitrides and oxides that meet in selective deposition, changing the surface", "Core levels after adsorption of BF3 on β-Si₃N₄(0001), changing how the surface is ended"], "slab": "The slab was cut from the bulk crystal, with five atomic planes. Its lowest layers are held at the bulk's places, and their cut bonds are capped with H. Its top was annealed with the learned potential PET-MAD-S 1.6, and r²SCAN+rVV10 then chose among several forms. Here its cell has 45 Si, 69 N, 45 H, B and 3 F in all, on 1.50 nm², which makes 0.67 of the added species per nm². The crystal's own narrow channels run straight through the slab, to its held back.", "definition": "A binding energy is the energy that takes one electron out of that atom's core shell, with the other electrons relaxed and the nuclei held, as in the main line of an X-ray photoelectron spectrum (XPS). It counts from the clean face's vacuum level, with the substrate's own lines held where they are on the clean face, as spectra are aligned in practice. A measured spectrum counts from the sample's Fermi level, and so lies several eV lower, so it's the distances between the lines here, the substrate's included, that compare with one. A shift is this line less the other, so that a positive one is a higher binding energy. Its initial-state part is the change in the depth of the shell's Kohn–Sham level without a hole, and its final-state part is the rest, which is negative where the hole is better screened. Satellites, multiplets and vibrations are left out.", "method": "Plane-wave PAW DFT in VASP 6.6.1, in r²SCAN, HSE06 and PBEsol, all on that one structure, with a cutoff of 450 eV, real-space projectors, Gaussian smearing of 0.05 eV, the Γ point, and the Coulomb kernel cut off across the vacuum. The PAW files are Si_GW, N_GW, H, B and F. Each energy is the difference of two self-consistent total energies, with and without the hole (ΔSCF). The hole is spherical and has no spin, and the rest of the core is frozen. The runs have no spin. The electron leaves the slab. Our own classical correction turns the thin slab, with a hole in every cell, into a thick solid with one hole. It treats the hole as a charge in a layered dielectric (after Komsa and Pasquarello, Phys. Rev. Lett. 110, 095505, 2013), whose permittivity is the slab's own answer to a field in r²SCAN. With a hole the bands' fillings are held, with few or no empty bands, so VASP's warnings of too few bands and of their order are expected. The energy is minimised until a step gains under 3 meV, or for at most 16 steps (twice, if those still gain over 30), in PBEsol from the ground state's orbitals, and then in each other functional from the last one's. That aims at the state which grows out of the ground state, though where the hole pulls an empty level down, electrons can drift into it. Charges are Bader's, from critic2, and count the hole's own. They're only a rough guide to a shift, since a hole makes its atom's basin swell, and the border between two atoms of one element moves easily. So a species' gain of Bader electrons overstates what the hole draws from the slab, most of all where its atom is bonded to the surface. A bond here is a distance within about 0.4 Å of the sum of two covalent radii.", "scale": "The calculation gives only differences, so each functional is made to match one measured line of each element, which no shift depends on: B 1s at 199.98 eV in BCl3 gas (as given by Beach, 1985); F 1s at 694.31 eV in HF gas (as given by Beach, 1985); N 1s at 405.52 eV in NH3 gas (as given by Jana and Herbert, 2023); Si 2p3/2 at 107.1 eV in SiH4 gas (our estimate from the 107.3 eV that Ozaki et al., 2016 give for Si 2p, which we take for the doublet's centre).", "known_errors": "Our lab check was on OH, water and small molecules on oxides, half of them on TiO₂. r²SCAN missed 14 measured shifts between two lines of one element in one sample by 0.30 eV on average, or 11% of their mean size (HSE06 by 0.31 eV and PBEsol by 0.29 eV), and by 1.1 at most, and had the right sign in 14 of the 14 of 0.2 eV or more. It missed 4 distances between lines of unlike elements by 0.34 eV on average, or 0.16% (HSE06 by 0.26 eV and PBEsol by 0.53 eV), and by 0.5 at most. That met our own marks. It had no case like this one, with such a species on this sort of substrate, so these values' errors may be larger. On the molecules by which we chose the PAW files, r²SCAN's shifts differed on average from those of all-electron PySCF, whose whole core relaxes, by 0.10 eV for B (3%; 5 molecules; 0.12 eV in the final-state part alone), 0.03 eV for F (3%; 8 molecules; 0.01 eV in the final-state part alone), 0.04 eV for N (1%; 8 molecules; 0.02 eV in the final-state part alone) and 0.18 eV for Si (7%; 6 molecules; 0.11 eV in the final-state part alone). In tests on a few insulators and semiconductors, a line moved by 0.03 eV on average and 0.16 at most with the holes twice as far apart, at the same coverage (21 holes, in PBEsol); by 0.03 eV on average and 0.10 at most with a thicker slab (9 holes, in PBEsol); by 0.01 eV on average and 0.08 at most with a finer k-mesh (15 holes, in PBEsol); by 0.03 eV on average and 0.13 at most with a cutoff of 600 eV and exact projectors (9 holes, in r²SCAN). Between our thin slabs of one compound, the distance of the substrate's own lines from each other varies by up to about 0.4 eV (0.7 in SrTiO₃). No shift of a surface species from a free molecule was checked against measurements, and such a one also has the error of the face's vacuum level. The lines are for this coverage, and include the field of the species in the other cells. In three PBEsol tests outside metals, a quarter of the coverage moved a line by 0.14 to 0.37 eV, or 14 to 27% of the species' change to the vacuum level. A line also depends on its structure: bonds 0.02 Å shorter moved one molecule's Hf 4f by 0.22 eV.", "substrate": {"about": "Its own lines are of a hole on one atom near the clean slab's middle, which is only 4 Å under its outermost atoms, moved by their initial-state shifts to the mean of that element's atoms there.", "binding_energy_eV": {"Si 2p3/2": {"r²SCAN": 104.67, "HSE06": 104.68, "PBEsol": 104.55}, "N 1s": {"r²SCAN": 400.42, "HSE06": 400.44, "PBEsol": 400.55}}, "standard_deviation_of_those_atoms'_levels_in_r²SCAN_eV": {"Si": 0.05, "N": 0.1}, "electronic_permittivity_in_the_slab's_middle_in_r²SCAN": 4.1, "change_of_the_vacuum_level_from_the_clean_face's_in_r²SCAN_eV": 1.06}, "lines": [{"line": "B 1s", "atom": "B1", "which_is": "B in BF3, bonded to 3 F, and to N of the surface", "atoms_like_it_with_itself": 1, "bond_lengths_ang": {"F": [1.38, 1.39, 1.39], "surface N": [1.62]}, "height_over_the_clean_face's_outermost_heavy_atom_ang": 1.5, "binding_energy_eV": {"r²SCAN": 197.65, "HSE06": 197.52, "PBEsol": 197.55}, "shifts": [{"from": "free BF3's B bonded to 3 F", "eV": {"r²SCAN": -5.26, "HSE06": -5.34, "PBEsol": -5.19}, "initial-state_part_in_r²SCAN_eV": -2.89, "final-state_part_in_r²SCAN_eV": -2.37}], "in_r²SCAN": {"bader_charge_without_and_with_the_hole_e": [2.43, 2.15], "species'_gain_of_bader_electrons_with_the_hole": 0.56, "correction_for_the_hole's_images_already_included_eV": 2.28}}, {"line": "F 1s", "atom": "F2", "which_is": "F in BF3, bonded to B", "atoms_like_it_with_itself": 3, "bond_lengths_ang": {"B": [1.39]}, "height_over_the_clean_face's_outermost_heavy_atom_ang": 1.7, "binding_energy_eV": {"r²SCAN": 689.77, "HSE06": 689.69, "PBEsol": 689.74}, "shifts": [{"from": "free BF3's F bonded to B", "eV": {"r²SCAN": -5.04, "HSE06": -5.12, "PBEsol": -5.05}, "initial-state_part_in_r²SCAN_eV": -3.31, "final-state_part_in_r²SCAN_eV": -1.73}], "in_r²SCAN": {"bader_charge_without_and_with_the_hole_e": [-0.86, -0.02], "species'_gain_of_bader_electrons_with_the_hole": 0.11, "range_of_the_like_atoms'_initial-state_shifts_from_this_one_eV": [-0.21, 0.04], "correction_for_the_hole's_images_already_included_eV": 2.31}}, {"line": "N 1s", "atom": "N3", "which_is": "surface N bonded to 2 H and Si, and to B of the species", "atoms_like_it_with_itself": 1, "bond_lengths_ang": {"H": [1.02, 1.03], "Si": [1.81], "species B": [1.62]}, "hydrogen_bonds": ["donated to N, 2.05 Å from the H"], "height_over_the_clean_face's_outermost_heavy_atom_ang": 0.0, "binding_energy_eV": {"r²SCAN": 403.58, "HSE06": 403.65, "PBEsol": 403.51}, "shifts": [{"from": "the substrate's own line", "eV": {"r²SCAN": 3.16, "HSE06": 3.21, "PBEsol": 2.96}, "initial-state_part_in_r²SCAN_eV": 2.15, "final-state_part_in_r²SCAN_eV": 1.01}], "in_r²SCAN": {"bader_charge_without_and_with_the_hole_e": [-1.7, -1.51], "correction_for_the_hole's_images_already_included_eV": 2.07}}], "agreement_of_the_functionals": {"shifts_whose_sign_they_agree_on": 3, "shifts_whose_sign_they_disagree_on": 0, "their_mean_span": "0.16 eV, or 4% of the shifts' mean size"}, "clean_face's_top_atoms'_binding_energies_in_r²SCAN_eV": ["N bonded to 2 H and Si, 0.0 Å deep: 402.16", "N bonded to H and 2 Si, 1.5 Å deep: 400.95", "N bonded to 3 Si, 1.2 Å deep: 400.59", "N bonded to 3 Si, 2.9 Å deep: 400.64"], "structure": {"about": "In Å, with z along the outward normal. The atoms with lines are numbered, and the rest of the species and the slab's nearest atoms follow.", "cell_ang": [[13.158, 0.0, 0.0], [-6.579, 11.395, 0.0], [0.0, 0.0, 21.0]], "atoms": ["B1 0.00 0.00 0.00", "F2 0.72 1.17 0.23", "N3 0.42 -0.55 -1.46", "F 0.33 -0.99 0.89", "F -1.37 0.25 -0.02", "H 1.43 -0.64 -1.46", "H 0.08 -1.51 -1.59", "Si -0.05 0.37 -2.95", "H -2.92 -0.53 -1.21", "H 2.24 2.68 -0.62", "H -1.00 2.72 -0.66", "H -2.09 1.12 -2.24", "N 0.61 1.92 -2.78", "N -1.74 0.50 -2.96", "H 1.38 -3.07 -2.32", "N 0.59 -2.95 -2.96", "N 0.38 -0.51 -4.37", "H 3.32 0.14 -2.13", "N -3.87 -0.75 -1.47", "N 2.98 0.57 -2.98", "N 2.73 3.00 -1.45", "N -1.42 3.17 -1.47", "Si 1.08 -2.09 -4.36", "H -4.42 -0.97 -0.65", "Si 2.31 2.15 -2.88"]}, "run_times": ["the ground state of a slab in VASP, in PBEsol and then r²SCAN and then HSE06, with its answer to a field (163 atoms): 1,461 s on 16 vCPUs (AMD EPYC).", "a core hole of a slab in VASP, in PBEsol and then r²SCAN and then HSE06, 3 runs (163 atoms): 620 to 847 s each on 16 vCPUs (AMD EPYC)."]}